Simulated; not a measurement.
{"formula": "NiRh3Al4", "space_group": "P4/mmm", "property": "relaxed structure and formation energy", "method": {"name": "r²SCAN", "program": "dft", "known_error": "On alloys and other crystals with few anions or none in our tests, it missed measured formation enthalpies by 0.05 eV per atom and volumes by 1.5% on average. Its competing phases and elements may have used any of our builds. Put on one zero, their energies agreed within 0.13 meV per atom in nine of ten, but about one magnetic run in fifty ended in another state."}, "notes": ["A learned potential took the relaxation's first steps, and DFT finished it. No distortion of lower symmetry was looked for, except any that an order of spins or orbitals brings, so the crystal may be unstable against one.", "The hull is built from a list of measured and predicted phases of these elements, in the same method. Most of those were relaxed by a learned potential and then loosely by DFT, which in a few left the potential's cell as it was.", "In our tests the cohesive energies of 22 transition metals missed by 0.4 eV per atom on average, and a compound carries its elements' errors in proportion.", "The states at the Fermi level are averaged over about 0.1 eV.", "A label such as Rh1 counts that element's sites, in the structure's order.", "The formation energy is relative to ferromagnetic fcc Ni, fcc Rh and fcc Al.", "Our list of phases has no other structure of this formula, so none was compared."], "values": {"formation_energy_eV_per_atom": -1.031, "energy_above_hull_meV_per_atom": 13, "cohesive_energy_eV_per_atom": 5.45, "band_gap_eV": 0.0, "states_at_fermi_level_per_eV_per_atom": 0.38, "unenhanced_sommerfeld_coefficient_mJ_per_K2_per_mol_of_atoms": 0.9, "density_g_per_cm3": 7.67, "volume_Å3_per_atom": 12.86, "magnetic_order": "none", "dimensions_of_bonding": 3, "is_polar": false, "nearest_neighbours_Å": {"Ni–Al": 2.5, "Rh–Al": 2.57}, "neighbours": {"Ni": "8 Al at 2.50 Å and 2 Rh at 2.85 Å", "Rh1": "8 Al at 2.58 Å and 6 Rh (4 at 2.97 and 2 at 2.99 Å)", "Rh2": "8 Al (4 at 2.57 and 4 at 2.58 Å), 1 Ni at 2.85 Å and 5 Rh (4 at 2.97 and 1 at 2.99 Å)", "Al1": "4 Ni at 2.50 Å, 4 Rh at 2.57 Å and 6 Al (1 at 2.72, 4 at 2.97 and 1 at 2.98 Å)", "Al2": "8 Rh at 2.58 Å and 6 Al (4 at 2.97, 1 at 2.98 and 1 at 3.00 Å)"}, "shortest_distances_of_other_pairs_Å": {"Ni–Ni": 2.97}, "lowest_mixture_of_other_formulas": [{"formula": "RhAl", "space_group": "Pm-3m", "share_of_atoms": 0.75, "formation_energy_eV_per_atom": -1.167, "structure_is_from": "the Materials Project"}, {"formula": "NiAl", "space_group": "Pm-3m", "share_of_atoms": 0.25, "formation_energy_eV_per_atom": -0.676, "structure_is_from": "the Materials Project"}], "energy_above_that_mixture_meV_per_atom": 13}, "structure": {"cell": {"a": 2.968, "c": 11.682}, "sites": [["Ni", "1a", 0, 0, 0], ["Rh", "1b", 0, 0, 0.5], ["Rh", "2g", 0, 0, 0.244], ["Al", "2h", 0.5, 0.5, 0.1165], ["Al", "2h", 0.5, 0.5, 0.3717]], "relaxed_in": "r²SCAN", "before_relaxation": {"source": "a calculated one from the Alexandria database", "space_group": "P4/mmm", "cell": {"a": 2.975, "c": 11.971}, "sites": [["Ni", "1a", 0, 0, 0], ["Rh", "1b", 0, 0, 0.5], ["Rh", "2g", 0, 0, 0.2447], ["Al", "2h", 0.5, 0.5, 0.1166], ["Al", "2h", 0.5, 0.5, 0.3719]]}}, "notes_on_the_results": {"notes": ["The relaxed crystal is itself among the listed phases, one from Alexandria.", "No lower state came from starting with parallel or opposed spins. The first, coarse run had moments, which died in the relaxation."]}, "run_times": {"relaxation_and_ground_state": ["The learned potential PET-OMat, first guess at the structure, which DFT may not use (8 atoms): 7 s on 4 vCPUs (AMD EPYC).", "r²SCAN single point, 10 runs: from 7 s (8 atoms, 288 k-points, light settings) to 26 s (16 atoms, 144 k-points, spin-polarised, light settings) on 4 vCPUs (AMD EPYC), summing to 2.2 min.", "r²SCAN relaxation, 2 runs (8 atoms, 392 k-points, spin-polarised, 6 steps): 10 to 13 s each on 16 vCPUs (AMD EPYC).", "r²SCAN single point with band energies (8 atoms, 484 k-points, bands at 207 k-points): 14 s on 4 vCPUs (AMD EPYC).", "Together these used 16 vCPU-minutes."]}}